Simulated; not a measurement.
{"formula": "LiCuO2", "space_group": "C2/m", "property": "band gap under pressure", "method": {"name": "r²SCAN, from cells of slightly less and more volume with the shape and atoms relaxed, at 0 K", "program": "dft", "known_error": "In our tests of r²SCAN on nine mostly stiff crystals without moments, the gap's dE/d ln V was on average 1.0 eV from the measured one and its dE/dP 7 meV per GPa, though a soft crystal's error per GPa can be many times that."}, "notes": ["The remaining notes are on the crystal's structure and ground state.", "A real form can lie above another if it is made at high pressure or temperature. DFT can also misrank two forms, as r²SCAN puts rutile above anatase, and hcp Co above bcc.", "In our tests on oxides and fluorides of Cu or Ag that is beyond divalent, the gap in r²SCAN was typically 45 to 65% narrower than HSE06's, which may itself be too wide."], "caution": "Some of these results are doubtful; see the notes after them.", "values": {"gap_slope_with_pressure_meV_per_GPa": -3.0, "gap_slope_with_log_volume_eV": 0.23, "least_direct_gap_slope_with_log_volume_eV": -0.08, "hydrostatic_bulk_modulus_GPa": 76.1}, "structure": {"cell": {"a": 5.722, "b": 2.693, "c": 5.53, "beta": 119.25}, "sites": [["Li", "2a", 0, 0, 0], ["Cu", "2c", 0, 0, 0.5], ["O", "4i", 0.4238, 0, 0.2493]], "relaxed_in": "r²SCAN", "starting_structure": "a calculated one from the Materials Project"}, "ground_state": {"method": "r²SCAN", "program": "dft", "energy_above_hull_meV_per_atom": 26, "band_gap_eV": 0.74, "magnetic_order": "none"}, "notes_on_the_results": {"notes": ["With 2% less and more volume (steps of 0.02 in ln V), and the shape and atoms relaxed, the pressure changes by +1.60 and −1.44 GPa, which is a bulk modulus of 76.1 GPa. Each 1% of volume changes a by 0.58%, b by 0.08% and c by 0.15%, and the angles too.", "The r²SCAN gap changes by −5 meV when squeezed and by +4 meV when stretched, so dE/d ln V is 0.23 eV and dE/dP is −3.0 meV per GPa.", "The least direct gap changes by +2 meV when squeezed and by −1 meV when stretched, so its dE/d ln V is −0.08 eV and its dE/dP is 1.0 meV per GPa.", "A slope of under 1 eV in the volume is within the method's error, so even its sign is unsure.", "The remaining notes are on the crystal's structure and ground state.", "The crystal lies 26 meV per atom above another structure of this formula, one from OQMD in space group P2_1/c."]}, "run_times": {"this_property": ["r²SCAN relaxation in a fixed cell, 9 runs (4 atoms, 1,152 k-points): from 8 s (1 step) to 14 s (4 steps) on 16 vCPUs (AMD EPYC), summing to 85 s.", "r²SCAN single point with band energies, 3 runs (4 atoms): from 8 s (576 k-points, bands at 173 k-points) to 9 s (675 k-points, bands at 159 k-points) on 4 vCPUs (AMD EPYC), summing to 26 s.", "Together these used 24 vCPU-minutes."]}}